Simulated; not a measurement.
{"formula": "ZrMn3Rh4", "space_group": "Im-3m", "property": "electric field gradients and quadrupole couplings", "method": {"name": "r²SCAN", "program": "dft", "known_error": "In our tests on 74 crystals, none a known magnet or with a U, 83 quadrupole couplings lay typically 10% from the measured ones, but small ones can be far off, and in four salts with nearly degenerate d orbitals Fe's Mössbauer splittings were mostly 1.6 to 3 times too large."}, "notes": ["The gradients are for atoms at rest. Vzz is the tensor's principal value of largest size. A coupling is the size of eQVzz/h, for the isotope's tabulated quadrupole moment Q (Stone, IAEA, INDC(NDS)-0833, 2021).", "The gradients are those of the magnetic state, whose order, uneven filling of the orbitals or slight distortion can give a site a gradient or an asymmetry that the structure's symmetry forbids. Where it makes a site's atoms differ, the largest is given. An NQR line leaves out the hyperfine field of that order, which would split it.", "The remaining notes are on the crystal's structure and ground state.", "r²SCAN can give a metal moments that are too large, or that the real one lacks, and can choose the wrong order.", "r²SCAN's large moments on Mn made several metals' volumes over 5% too large in our tests."], "caution": "Some of these results are doubtful; see the notes after them.", "values": {"sites": {"Zr": {"Vzz_1e21_V_per_m2": 0.0}, "Mn": {"Vzz_1e21_V_per_m2": 0.59, "asymmetry": 0.0, "Vzz_axis": "along ⟨100⟩", "isotope": "55Mn", "quadrupole_coupling_size_MHz": 4.69, "highest_NQR_line_MHz": 1.41}, "Rh": {"Vzz_1e21_V_per_m2": 8.41, "asymmetry": 0.0}}}, "structure": {"cell": {"a": 6.205}, "sites": [["Zr", "2a", 0, 0, 0], ["Mn", "6b", 0, 0.5, 0.5], ["Rh", "8c", 0.25, 0.25, 0.25]], "relaxed_in": "r²SCAN", "starting_structure": "a calculated one from the Alexandria database"}, "ground_state": {"method": "r²SCAN", "program": "dft", "energy_above_hull_meV_per_atom": 0, "magnetic_order": "ferromagnetic"}, "notes_on_the_results": {"notes": ["Among the atoms of Mn, Vzz lies along 3 different directions.", "By Löwdin's projections, Mn's d orbitals hold 5.48 electrons, and dxy + dx²−y² − (dxz + dyz)/2 − dz² is +0.01, with z along the axis of Vzz. These counts move charge from anions to cations, so they compare only between sites with like neighbours, and to about 0.03 electron. A positive imbalance makes Vzz more positive, but uneven p orbitals, which aren't counted, often outweigh it.", "At Rh, a coarser mesh of k-points may change the gradient by up to a quarter, or by 0.04 × 10²¹ V/m² where it is small."]}, "run_times": {"this_property": ["r²SCAN single point with electric field gradients (8 atoms, 15×15×15 k-mesh, spin-polarised): 30 s on 16 vCPUs (AMD EPYC).", "r²SCAN single point with electric field gradients (8 atoms, 12×12×12 k-mesh, spin-polarised): 49 s on 4 vCPUs (AMD EPYC).", "r²SCAN single point (8 atoms, 9×9×9 k-mesh, spin-polarised): 30 s on 4 vCPUs (AMD EPYC).", "Together these used 13 vCPU-minutes."]}}